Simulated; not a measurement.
{"material": "amorphous La₀.₇Sc₀.₃O₁.₂₉N₀.₁₄ on GaN", "family": "amorphous insulators on GaN and silicon carbide", "design": {"channel": "GaN", "host": "La", "guest": "Sc", "share": 0.3, "nitrogen": 0.1}, "what": "one periodic stack of amorphous La₀.₇Sc₀.₃O₁.₂₉N₀.₁₄ and GaN(0001), with two interfaces", "formula": "Ga120La30Sc13H18N127O63", "method": "Quenched from the melt with the learned potential PET-MAD, and partly relaxed in r²SCAN with the channel's inner planes held. The barriers use this stack's line-up, HSE06 edges for the channel, and dielectric-dependent PBE0 edges for the vibrating glass. The channel is two mirrored halves, whose backs are capped with hydrogen and face each other across a gap.", "check_against_measurements": {"summary": "Barriers for holes were compared with 18 photoemission values from three groups, mostly of simple oxides on GaN. A change of insulator within one group's values was 0.63 eV off, against 1.03 eV for predicting no change, but among the metal oxides alone it was hardly better than predicting no change. Barriers for electrons failed the same check (1.6 eV off, no better than no change), and oxynitrides, the interface's own dipole and the other properties are unchecked.", "properties": {"barrier for holes": {"bar": "missed, with an error in a change of 0.63 eV, where 0.5 was allowed and predicting no change gives 1.03", "least_change_taken_as_resolved": "0.65 eV"}}, "failed": {"barrier for electrons": "an error in a change of 1.63 eV, against a bar of 0.50 and 1.60 for predicting no change"}}, "known_limit": "Against 12 measured cases on GaN and SiC, ten of this method's conduction edges were within about 0.8 eV, as often high as low. MgO's was about 3 eV too low, and that of an oxide of Al and Ti 1.5 eV too high. So a change in the barrier for electrons between insulators was no better than predicting none.", "caveats": ["By our own rule, a cell is partly crystallised if its cations' strongest Bragg peak is over half a perfect crystal's. Glassy ones have 0.15 to 0.4 of it, and some lie between.", "The hybrid's gaps of these glasses can miss those of real films by about 2 eV either way. Silica's is 9.9 eV against a measured 8.9 (Afanas'ev and Stesmans, 2000), and MgO's barriers on GaN are 2.3 eV for holes and 0.1 for electrons, against a measured 1.2 and 2.8 (Supardan and colleagues, 2019)."], "against_photoemission": "This very pair wasn't compared. In the check's La₂O₃ on GaN, the barrier for holes is 0.97 eV below one group's measured value. Nitrogen moves the valence edge, and this design may miss by another amount.", "quench_ps": 13.8, "partly_crystallised": false, "strongest_bragg_peak_of_the_cations": 0.29, "barriers_ev": {"electrons": 1.677, "holes": -0.892}, "r2scan_gap_at_one_k_point_ev": 0.935, "largest_force_left_ev_angstrom": 0.457, "structure_from_learned_potential": {"lattice_angstrom": [[9.567, 5.524, 0.0], [-9.567, 5.524, 0.0], [0.0, 0.0, 49.437]], "sites_fractional": [["Ga", 0.9997, 0.4904, 0.5683], ["Ga", 0.1656, 0.8236, 0.5715], ["Ga", 0.9934, 0.9933, 0.5702], ["Ga", 0.171, 0.3359, 0.5692], ["Ga", 0.3503, 0.6616, 0.5667], ["Ga", 0.3304, 0.1688, 0.5608], ["Ga", 0.4988, 0.518, 0.5662], ["Ga", 0.6505, 0.8125, 0.5684], ["Ga", 0.4985, 0.9998, 0.5584], ["Ga", 0.6639, 0.3359, 0.5678], ["Ga", 0.8344, 0.6575, 0.5681], ["Ga", 0.8259, 0.1528, 0.5662], ["N", 0.1741, 0.6616, 0.5571], ["N", 0.3286, 0.9981, 0.5559], ["N", 0.1605, 0.1628, 0.5554], ["N", 0.3264, 0.4912, 0.5514], ["N", 0.5, 0.8363, 0.5522], ["N", 0.4973, 0.3398, 0.5557], ["N", 0.6755, 0.6637, 0.553], ["N", 0.8234, 0.9832, 0.5551], ["N", 0.6643, 0.169, 0.5538], ["N", 0.835, 0.4927, 0.5542], ["N", 0.0035, 0.8294, 0.5566], ["N", 0.9969, 0.3221, 0.5553], ["Ga", 0.1676, 0.6657, 0.5162], ["Ga", 0.33, 0.9977, 0.5135], ["Ga", 0.1628, 0.1666, 0.5149], ["Ga", 0.3318, 0.4982, 0.5134], ["Ga", 0.5006, 0.8313, 0.513], ["Ga", 0.5019, 0.3367, 0.5145], ["Ga", 0.6689, 0.667, 0.5143], ["Ga", 0.8321, 0.9967, 0.5155], ["Ga", 0.6694, 0.1696, 0.5138], ["Ga", 0.8344, 0.5002, 0.515], ["Ga", 0.9999, 0.8328, 0.5164], ["Ga", 0.0005, 0.3327, 0.5155], ["N", 0.0, 0.5, 0.5021], ["N", 0.1667, 0.8333, 0.5021], ["N", 0.0, 0.0, 0.5021], ["N", 0.1667, 0.3333, 0.5021], ["N", 0.3333, 0.6667, 0.5021], ["N", 0.3333, 0.1667, 0.5021], ["N", 0.5, 0.5, 0.5021], ["N", 0.6667, 0.8333, 0.5021], ["N", 0.5, 0.0, 0.5021], ["N", 0.6667, 0.3333, 0.5021], ["N", 0.8333, 0.6667, 0.5021], ["N", 0.8333, 0.1667, 0.5021], ["Ga", 0.0, 0.5, 0.4625], ["Ga", 0.1667, 0.8333, 0.4625], ["Ga", 0.0, 0.0, 0.4625], ["Ga", 0.1667, 0.3333, 0.4625], ["Ga", 0.3333, 0.6667, 0.4625], ["Ga", 0.3333, 0.1667, 0.4625], ["Ga", 0.5, 0.5, 0.4625], ["Ga", 0.6667, 0.8333, 0.4625], ["Ga", 0.5, 0.0, 0.4625], ["Ga", 0.6667, 0.3333, 0.4625], ["Ga", 0.8333, 0.6667, 0.4625], ["Ga", 0.8333, 0.1667, 0.4625], ["N", 0.1667, 0.6667, 0.4495], ["N", 0.3333, 1.0, 0.4495], ["N", 0.1667, 0.1667, 0.4495], ["N", 0.3333, 0.5, 0.4495], ["N", 0.5, 0.8333, 0.4495], ["N", 0.5, 0.3333, 0.4495], ["N", 0.6667, 0.6667, 0.4495], ["N", 0.8333, 1.0, 0.4495], ["N", 0.6667, 0.1667, 0.4495], ["N", 0.8333, 0.5, 0.4495], ["N", 0.0, 0.8333, 0.4495], ["N", 1.0, 0.3333, 0.4495], ["Ga", 0.1667, 0.6667, 0.4099], ["Ga", 0.3333, 1.0, 0.4099], ["Ga", 0.1667, 0.1667, 0.4099], ["Ga", 0.3333, 0.5, 0.4099], ["Ga", 0.5, 0.8333, 0.4099], ["Ga", 0.5, 0.3333, 0.4099], ["Ga", 0.6667, 0.6667, 0.4099], ["Ga", 0.8333, 1.0, 0.4099], ["Ga", 0.6667, 0.1667, 0.4099], ["Ga", 0.8333, 0.5, 0.4099], ["Ga", 0.0, 0.8333, 0.4099], ["Ga", 1.0, 0.3333, 0.4099], ["N", 0.0, 0.5, 0.397], ["N", 0.1667, 0.8333, 0.397], ["N", 0.0, 0.0, 0.397], ["N", 0.1667, 0.3333, 0.397], ["N", 0.3333, 0.6667, 0.397], ["N", 0.3333, 0.1667, 0.397], ["N", 0.5, 0.5, 0.397], ["N", 0.6667, 0.8333, 0.397], ["N", 0.5, 0.0, 0.397], ["N", 0.6667, 0.3333, 0.397], ["N", 0.8333, 0.6667, 0.397], ["N", 0.8333, 0.1667, 0.397], ["Ga", 0.0, 0.5, 0.3574], ["Ga", 0.1667, 0.8333, 0.3574], ["Ga", 0.0, 0.0, 0.3574], ["Ga", 0.1667, 0.3333, 0.3574], ["Ga", 0.3333, 0.6667, 0.3574], ["Ga", 0.3333, 0.1667, 0.3574], ["Ga", 0.5, 0.5, 0.3574], ["Ga", 0.6667, 0.8333, 0.3574], ["Ga", 0.5, 0.0, 0.3574], ["Ga", 0.6667, 0.3333, 0.3574], ["Ga", 0.8333, 0.6667, 0.3574], ["Ga", 0.8333, 0.1667, 0.3574], ["N", 0.1667, 0.6667, 0.3445], ["N", 0.3333, 1.0, 0.3445], ["N", 0.1667, 0.1667, 0.3445], ["N", 0.3333, 0.5, 0.3445], ["N", 0.5, 0.8333, 0.3445], ["N", 0.5, 0.3333, 0.3445], ["N", 0.6667, 0.6667, 0.3445], ["N", 0.8333, 1.0, 0.3445], ["N", 0.6667, 0.1667, 0.3445], ["N", 0.8333, 0.5, 0.3445], ["N", 0.0, 0.8333, 0.3445], ["N", 1.0, 0.3333, 0.3445], ["H", 0.3333, 1.0, 0.3238], ["H", 0.1667, 0.1667, 0.3238], ["H", 0.3333, 0.5, 0.3238], ["H", 0.5, 0.8333, 0.3238], ["H", 0.6667, 0.6667, 0.3238], ["H", 0.6667, 0.1667, 0.3238], ["H", 0.8333, 0.5, 0.3238], ["H", 0.0, 0.8333, 0.3238], ["H", 1.0, 0.3333, 0.3238], ["Ga", 0.9938, 0.4999, 0.0007], ["Ga", 0.1671, 0.8346, 0.9991], ["Ga", 0.9988, 0.0049, 0.0087], ["Ga", 0.1648, 0.3346, 0.9997], ["Ga", 0.3299, 0.6677, 0.9999], ["Ga", 0.3352, 0.1646, 0.9999], ["Ga", 0.5026, 0.5092, 0.0002], ["Ga", 0.6789, 0.8423, 0.9959], ["Ga", 0.5044, 0.0003, 0.0006], ["Ga", 0.6611, 0.3327, 0.9977], ["Ga", 0.827, 0.6617, 0.0004], ["Ga", 0.8336, 0.1753, 0.0033], ["N", 0.1621, 0.6677, 0.0128], ["N", 0.3335, 0.9977, 0.0127], ["N", 0.1698, 0.17, 0.0132], ["N", 0.3303, 0.5007, 0.0126], ["N", 0.5041, 0.8315, 0.0117], ["N", 0.4971, 0.3365, 0.0122], ["N", 0.6691, 0.6744, 0.0129], ["N", 0.833, 0.0065, 0.0145], ["N", 0.6635, 0.1708, 0.0138], ["N", 0.8278, 0.4972, 0.0133], ["N", 0.9986, 0.8348, 0.0119], ["N", 0.0042, 0.3398, 0.0139], ["Ga", 0.1664, 0.6666, 0.0524], ["Ga", 0.3337, 0.9995, 0.0524], ["Ga", 0.1698, 0.1698, 0.0535], ["Ga", 0.3333, 0.5005, 0.0523], ["Ga", 0.5011, 0.8328, 0.0517], ["Ga", 0.5007, 0.3344, 0.052], ["Ga", 0.6667, 0.6682, 0.0522], ["Ga", 0.8301, 0.9996, 0.054], ["Ga", 0.6653, 0.1678, 0.0529], ["Ga", 0.832, 0.4985, 0.0526], ["Ga", 0.0, 0.831, 0.0532], ["Ga", 0.0014, 0.3349, 0.0531], ["N", 0.0, 0.5, 0.0655], ["N", 0.1667, 0.8333, 0.0655], ["N", 0.0, 0.0, 0.0655], ["N", 0.1667, 0.3333, 0.0655], ["N", 0.3333, 0.6667, 0.0655], ["N", 0.3333, 0.1667, 0.0655], ["N", 0.5, 0.5, 0.0655], ["N", 0.6667, 0.8333, 0.0655], ["N", 0.5, 0.0, 0.0655], ["N", 0.6667, 0.3333, 0.0655], ["N", 0.8333, 0.6667, 0.0655], ["N", 0.8333, 0.1667, 0.0655], ["Ga", 0.0, 0.5, 0.1051], ["Ga", 0.1667, 0.8333, 0.1051], ["Ga", 0.0, 0.0, 0.1051], ["Ga", 0.1667, 0.3333, 0.1051], ["Ga", 0.3333, 0.6667, 0.1051], ["Ga", 0.3333, 0.1667, 0.1051], ["Ga", 0.5, 0.5, 0.1051], ["Ga", 0.6667, 0.8333, 0.1051], ["Ga", 0.5, 0.0, 0.1051], ["Ga", 0.6667, 0.3333, 0.1051], ["Ga", 0.8333, 0.6667, 0.1051], ["Ga", 0.8333, 0.1667, 0.1051], ["N", 0.1667, 0.6667, 0.118], ["N", 0.3333, 1.0, 0.118], ["N", 0.1667, 0.1667, 0.118], ["N", 0.3333, 0.5, 0.118], ["N", 0.5, 0.8333, 0.118], ["N", 0.5, 0.3333, 0.118], ["N", 0.6667, 0.6667, 0.118], ["N", 0.8333, 1.0, 0.118], ["N", 0.6667, 0.1667, 0.118], ["N", 0.8333, 0.5, 0.118], ["N", 0.0, 0.8333, 0.118], ["N", 1.0, 0.3333, 0.118], ["Ga", 0.1667, 0.6667, 0.1576], ["Ga", 0.3333, 1.0, 0.1576], ["Ga", 0.1667, 0.1667, 0.1576], ["Ga", 0.3333, 0.5, 0.1576], ["Ga", 0.5, 0.8333, 0.1576], ["Ga", 0.5, 0.3333, 0.1576], ["Ga", 0.6667, 0.6667, 0.1576], ["Ga", 0.8333, 1.0, 0.1576], ["Ga", 0.6667, 0.1667, 0.1576], ["Ga", 0.8333, 0.5, 0.1576], ["Ga", 0.0, 0.8333, 0.1576], ["Ga", 1.0, 0.3333, 0.1576], ["N", 0.0, 0.5, 0.1706], ["N", 0.1667, 0.8333, 0.1706], ["N", 0.0, 0.0, 0.1706], ["N", 0.1667, 0.3333, 0.1706], ["N", 0.3333, 0.6667, 0.1706], ["N", 0.3333, 0.1667, 0.1706], ["N", 0.5, 0.5, 0.1706], ["N", 0.6667, 0.8333, 0.1706], ["N", 0.5, 0.0, 0.1706], ["N", 0.6667, 0.3333, 0.1706], ["N", 0.8333, 0.6667, 0.1706], ["N", 0.8333, 0.1667, 0.1706], ["Ga", 0.0, 0.5, 0.2101], ["Ga", 0.1667, 0.8333, 0.2101], ["Ga", 0.0, 0.0, 0.2101], ["Ga", 0.1667, 0.3333, 0.2101], ["Ga", 0.3333, 0.6667, 0.2101], ["Ga", 0.3333, 0.1667, 0.2101], ["Ga", 0.5, 0.5, 0.2101], ["Ga", 0.6667, 0.8333, 0.2101], ["Ga", 0.5, 0.0, 0.2101], ["Ga", 0.6667, 0.3333, 0.2101], ["Ga", 0.8333, 0.6667, 0.2101], ["Ga", 0.8333, 0.1667, 0.2101], ["N", 0.1667, 0.6667, 0.2231], ["N", 0.3333, 1.0, 0.2231], ["N", 0.1667, 0.1667, 0.2231], ["N", 0.3333, 0.5, 0.2231], ["N", 0.5, 0.8333, 0.2231], ["N", 0.5, 0.3333, 0.2231], ["N", 0.6667, 0.6667, 0.2231], ["N", 0.8333, 1.0, 0.2231], ["N", 0.6667, 0.1667, 0.2231], ["N", 0.8333, 0.5, 0.2231], ["N", 0.0, 0.8333, 0.2231], ["N", 1.0, 0.3333, 0.2231], ["H", 0.3333, 1.0, 0.2437], ["H", 0.1667, 0.1667, 0.2437], ["H", 0.3333, 0.5, 0.2437], ["H", 0.5, 0.8333, 0.2437], ["H", 0.6667, 0.6667, 0.2437], ["H", 0.6667, 0.1667, 0.2437], ["H", 0.8333, 0.5, 0.2437], ["H", 0.0, 0.8333, 0.2437], ["H", 1.0, 0.3333, 0.2437], ["La", 0.4172, 0.4541, 0.7367], ["O", 0.9932, 0.471, 0.6055], ["O", 0.097, 0.9524, 0.6678], ["O", 0.5043, 0.0427, 0.6664], ["O", 0.1726, 0.5793, 0.7988], ["La", 0.9849, 0.2336, 0.6295], ["La", 0.9894, 0.6154, 0.816], ["O", 0.1574, 0.831, 0.9607], ["O", 0.4804, 0.6382, 0.7844], ["O", 0.1622, 0.9467, 0.7229], ["O", 0.6078, 0.4943, 0.8571], ["O", 0.0077, 0.663, 0.7639], ["La", 0.5551, 0.4843, 0.8092], ["O", 0.8753, 0.1756, 0.914], ["O", 0.6292, 0.0787, 0.7325], ["Sc", 0.2231, 0.5773, 0.8847], ["La", 0.5446, 0.8577, 0.748], ["O", 0.8326, 0.6569, 0.9633], ["O", 0.0551, 0.1071, 0.8106], ["O", 0.7993, 0.7091, 0.7064], ["O", 0.254, 0.7688, 0.9089], ["O", 0.6485, 0.5895, 0.6597], ["Sc", 0.1467, 0.6549, 0.9418], ["Sc", 0.3226, 0.66, 0.6975], ["O", 0.6406, 0.6937, 0.8949], ["La", 0.8146, 0.6804, 0.7553], ["O", 0.7922, 0.6618, 0.8017], ["Sc", 0.0055, 0.4959, 0.6829], ["O", 0.9061, 0.7189, 0.8543], ["O", 0.5476, 0.2503, 0.8207], ["O", 0.0625, 0.4847, 0.9147], ["La", 0.5086, 0.7225, 0.9364], ["La", 0.291, 0.1054, 0.8155], ["La", 0.9807, 0.819, 0.6317], ["O", 0.1444, 0.0094, 0.9137], ["La", 0.3578, 0.3449, 0.9404], ["O", 0.3051, 0.6687, 0.9626], ["La", 0.7092, 0.1765, 0.8122], ["O", 0.3278, 0.3334, 0.8284], ["N", 0.4985, 0.6686, 0.718], ["La", 0.0192, 0.4557, 0.7525], ["N", 0.4963, 0.6632, 0.5923], ["La", 0.6378, 0.2902, 0.7416], ["O", 0.9763, 0.4937, 0.9622], ["O", 0.3501, 0.5335, 0.91], ["La", 0.1197, 0.827, 0.8778], ["O", 0.9312, 0.7046, 0.9122], ["O", 0.5244, 0.0051, 0.9636], ["La", 0.4609, 0.5153, 0.6335], ["La", 0.9034, 0.3528, 0.8774], ["La", 0.4124, 0.7451, 0.8143], ["N", 0.4265, 0.66, 0.6592], ["La", 0.1389, 0.3679, 0.8185], ["O", 0.2894, 0.0669, 0.8627], ["La", 0.2206, 0.6315, 0.6309], ["O", 0.4993, 0.5372, 0.9634], ["O", 0.639, 0.3175, 0.6048], ["N", 0.8374, 0.4186, 0.7121], ["O", 0.1855, 0.7023, 0.6732], ["O", 0.8409, 0.2068, 0.967], ["La", 0.9626, 0.948, 0.7041], ["O", 0.1229, 0.3639, 0.8686], ["La", 0.7015, 0.9591, 0.8758], ["Sc", 0.8053, 0.4942, 0.9409], ["La", 0.7184, 0.1258, 0.6889], ["O", 0.327, 0.1466, 0.9627], ["La", 0.2825, 0.9366, 0.6869], ["O", 0.7423, 0.4296, 0.8997], ["Sc", 0.7372, 0.5211, 0.6889], ["O", 0.5904, 0.4617, 0.7632], ["O", 0.2081, 0.374, 0.6056], ["O", 0.9072, 0.9316, 0.7554], ["Sc", 0.8251, 0.4514, 0.6258], ["O", 0.3938, 0.3238, 0.8943], ["N", 0.7745, 0.9501, 0.6806], ["O", 0.6859, 0.1599, 0.8617], ["O", 0.5488, 0.3939, 0.7089], ["O", 0.2549, 0.1191, 0.7695], ["N", 0.7343, 0.8863, 0.9585], ["Sc", 0.7714, 0.6194, 0.8836], ["O", 0.1016, 0.6197, 0.86], ["Sc", 0.0715, 0.1117, 0.7705], ["O", 0.9983, 0.0062, 0.6068], ["Sc", 0.7115, 0.0501, 0.9435], ["O", 0.5694, 0.945, 0.9131], ["La", 0.9534, 0.8716, 0.9423], ["O", 0.7995, 0.3333, 0.7753], ["O", 0.3441, 0.8188, 0.7238], ["La", 0.3598, 0.9946, 0.935], ["O", 0.8252, 0.6257, 0.6047], ["O", 0.1505, 0.4998, 0.7127], ["O", 0.6732, 0.9163, 0.8282], ["O", 0.105, 0.3035, 0.7669], ["O", 0.9147, 0.3528, 0.8292], ["La", 0.5355, 0.2601, 0.8694], ["La", 0.8801, 0.8806, 0.8244], ["O", 0.4361, 0.9192, 0.7838], ["Sc", 0.9969, 0.324, 0.9426], ["O", 0.1499, 0.312, 0.9617], ["La", 0.1477, 0.1657, 0.88], ["O", 0.6524, 0.3469, 0.9605], ["O", 0.0978, 0.4315, 0.6556], ["O", 0.7872, 0.1149, 0.602], ["O", 0.1229, 0.8619, 0.8119], ["N", 0.7916, 0.2677, 0.6478], ["O", 0.9259, 0.9915, 0.8671], ["La", 0.6005, 0.1087, 0.6245], ["O", 0.3859, 0.6297, 0.8567], ["La", 0.2208, 0.8766, 0.761], ["Sc", 0.4636, 0.5285, 0.8778], ["Sc", 0.6267, 0.7354, 0.6829], ["O", 0.176, 0.8148, 0.6087], ["O", 0.9001, 0.5739, 0.659]]}, "structure_after_r2scan": {"lattice_angstrom": [[9.567, 5.524, 0.0], [-9.567, 5.524, 0.0], [0.0, 0.0, 49.437]], "sites_fractional": [["Ga", 0.0, 0.4935, 0.569], ["Ga", 0.1674, 0.8264, 0.5714], ["Ga", 0.9946, 0.9947, 0.5708], ["Ga", 0.1716, 0.3382, 0.5691], ["Ga", 0.3512, 0.6632, 0.5675], ["Ga", 0.3307, 0.1708, 0.5612], ["Ga", 0.4996, 0.5202, 0.5668], ["Ga", 0.6508, 0.8143, 0.5693], ["Ga", 0.5004, 0.0027, 0.56], ["Ga", 0.6647, 0.3417, 0.5678], ["Ga", 0.8373, 0.6639, 0.5689], ["Ga", 0.8238, 0.1532, 0.5668], ["N", 0.1744, 0.6631, 0.557], ["N", 0.3299, 0.0004, 0.5553], ["N", 0.1611, 0.1648, 0.5554], ["N", 0.3277, 0.4938, 0.5515], ["N", 0.5008, 0.8389, 0.5526], ["N", 0.4967, 0.3418, 0.5552], ["N", 0.6763, 0.666, 0.5533], ["N", 0.8245, 0.9854, 0.5554], ["N", 0.6646, 0.173, 0.5539], ["N", 0.8367, 0.498, 0.5545], ["N", 0.006, 0.8329, 0.5562], ["N", 0.9961, 0.3239, 0.5556], ["Ga", 0.1679, 0.6657, 0.5166], ["Ga", 0.3304, 0.9979, 0.5141], ["Ga", 0.1628, 0.1666, 0.5152], ["Ga", 0.3321, 0.4987, 0.5138], ["Ga", 0.5006, 0.8319, 0.5137], ["Ga", 0.5016, 0.337, 0.5148], ["Ga", 0.6691, 0.6672, 0.5148], ["Ga", 0.8319, 0.9965, 0.516], ["Ga", 0.6689, 0.1698, 0.5142], ["Ga", 0.8348, 0.5011, 0.5155], ["Ga", 0.0002, 0.8332, 0.5166], ["Ga", 0.0002, 0.3328, 0.516], ["N", 0.0, 0.5, 0.5021], ["N", 0.1667, 0.8333, 0.5021], ["N", 0.0, 0.0, 0.5021], ["N", 0.1667, 0.3333, 0.5021], ["N", 0.3333, 0.6667, 0.5021], ["N", 0.3333, 0.1667, 0.5021], ["N", 0.5, 0.5, 0.5021], ["N", 0.6667, 0.8333, 0.5021], ["N", 0.5, 0.0, 0.5021], ["N", 0.6667, 0.3333, 0.5021], ["N", 0.8333, 0.6667, 0.5021], ["N", 0.8333, 0.1667, 0.5021], ["Ga", 0.0, 0.5, 0.4625], ["Ga", 0.1667, 0.8333, 0.4625], ["Ga", 0.0, 0.0, 0.4625], ["Ga", 0.1667, 0.3333, 0.4625], ["Ga", 0.3333, 0.6667, 0.4625], ["Ga", 0.3333, 0.1667, 0.4625], ["Ga", 0.5, 0.5, 0.4625], ["Ga", 0.6667, 0.8333, 0.4625], ["Ga", 0.5, 0.0, 0.4625], ["Ga", 0.6667, 0.3333, 0.4625], ["Ga", 0.8333, 0.6667, 0.4625], ["Ga", 0.8333, 0.1667, 0.4625], ["N", 0.1667, 0.6667, 0.4495], ["N", 0.3333, 1.0, 0.4495], ["N", 0.1667, 0.1667, 0.4495], ["N", 0.3333, 0.5, 0.4495], ["N", 0.5, 0.8333, 0.4495], ["N", 0.5, 0.3333, 0.4495], ["N", 0.6667, 0.6667, 0.4495], ["N", 0.8333, 1.0, 0.4495], ["N", 0.6667, 0.1667, 0.4495], ["N", 0.8333, 0.5, 0.4495], ["N", 0.0, 0.8333, 0.4495], ["N", 1.0, 0.3333, 0.4495], ["Ga", 0.1667, 0.6667, 0.4099], ["Ga", 0.3333, 1.0, 0.4099], ["Ga", 0.1667, 0.1667, 0.4099], ["Ga", 0.3333, 0.5, 0.4099], ["Ga", 0.5, 0.8333, 0.4099], ["Ga", 0.5, 0.3333, 0.4099], ["Ga", 0.6667, 0.6667, 0.4099], ["Ga", 0.8333, 1.0, 0.4099], ["Ga", 0.6667, 0.1667, 0.4099], ["Ga", 0.8333, 0.5, 0.4099], ["Ga", 0.0, 0.8333, 0.4099], ["Ga", 1.0, 0.3333, 0.4099], ["N", 0.0, 0.5, 0.397], ["N", 0.1667, 0.8333, 0.397], ["N", 0.0, 0.0, 0.397], ["N", 0.1667, 0.3333, 0.397], ["N", 0.3333, 0.6667, 0.397], ["N", 0.3333, 0.1667, 0.397], ["N", 0.5, 0.5, 0.397], ["N", 0.6667, 0.8333, 0.397], ["N", 0.5, 0.0, 0.397], ["N", 0.6667, 0.3333, 0.397], ["N", 0.8333, 0.6667, 0.397], ["N", 0.8333, 0.1667, 0.397], ["Ga", 0.0, 0.5, 0.3574], ["Ga", 0.1667, 0.8333, 0.3574], ["Ga", 0.0, 0.0, 0.3574], ["Ga", 0.1667, 0.3333, 0.3574], ["Ga", 0.3333, 0.6667, 0.3574], ["Ga", 0.3333, 0.1667, 0.3574], ["Ga", 0.5, 0.5, 0.3574], ["Ga", 0.6667, 0.8333, 0.3574], ["Ga", 0.5, 0.0, 0.3574], ["Ga", 0.6667, 0.3333, 0.3574], ["Ga", 0.8333, 0.6667, 0.3574], ["Ga", 0.8333, 0.1667, 0.3574], ["N", 0.1667, 0.6667, 0.3445], ["N", 0.3333, 1.0, 0.3445], ["N", 0.1667, 0.1667, 0.3445], ["N", 0.3333, 0.5, 0.3445], ["N", 0.5, 0.8333, 0.3445], ["N", 0.5, 0.3333, 0.3445], ["N", 0.6667, 0.6667, 0.3445], ["N", 0.8333, 1.0, 0.3445], ["N", 0.6667, 0.1667, 0.3445], ["N", 0.8333, 0.5, 0.3445], ["N", 0.0, 0.8333, 0.3445], ["N", 1.0, 0.3333, 0.3445], ["H", 0.3333, 1.0, 0.3238], ["H", 0.1667, 0.1667, 0.3238], ["H", 0.3333, 0.5, 0.3238], ["H", 0.5, 0.8333, 0.3238], ["H", 0.6667, 0.6667, 0.3238], ["H", 0.6667, 0.1667, 0.3238], ["H", 0.8333, 0.5, 0.3238], ["H", 0.0, 0.8333, 0.3238], ["H", 1.0, 0.3333, 0.3238], ["Ga", 0.9988, 0.5014, 0.9998], ["Ga", 0.1712, 0.8362, 0.9985], ["Ga", 0.9994, 0.0052, 0.0073], ["Ga", 0.1705, 0.3362, 0.9998], ["Ga", 0.3319, 0.6679, 0.9995], ["Ga", 0.3372, 0.1646, 0.0003], ["Ga", 0.5067, 0.5136, 0.001], ["Ga", 0.6845, 0.8438, 0.996], ["Ga", 0.5093, 0.0004, 0.9994], ["Ga", 0.6634, 0.3348, 0.9976], ["Ga", 0.8313, 0.6639, 0.9996], ["Ga", 0.8376, 0.1779, 0.0026], ["N", 0.1648, 0.6692, 0.0127], ["N", 0.3385, 0.9983, 0.0126], ["N", 0.1712, 0.1692, 0.0133], ["N", 0.3336, 0.5028, 0.0132], ["N", 0.507, 0.8318, 0.0116], ["N", 0.4998, 0.3385, 0.0123], ["N", 0.6753, 0.6765, 0.0134], ["N", 0.8361, 0.0097, 0.0147], ["N", 0.6665, 0.1722, 0.0133], ["N", 0.832, 0.4986, 0.0128], ["N", 0.0025, 0.8367, 0.0118], ["N", 0.0084, 0.3416, 0.0138], ["Ga", 0.1665, 0.6666, 0.0521], ["Ga", 0.3344, 0.9992, 0.052], ["Ga", 0.1693, 0.1692, 0.0532], ["Ga", 0.3334, 0.5008, 0.0523], ["Ga", 0.5014, 0.8329, 0.0513], ["Ga", 0.5009, 0.3346, 0.0518], ["Ga", 0.668, 0.6689, 0.0522], ["Ga", 0.8307, 0.0002, 0.0536], ["Ga", 0.6655, 0.1678, 0.0523], ["Ga", 0.8325, 0.4987, 0.052], ["Ga", 0.0004, 0.8315, 0.0526], ["Ga", 0.0018, 0.3352, 0.0527], ["N", 0.0, 0.5, 0.0655], ["N", 0.1667, 0.8333, 0.0655], ["N", 0.0, 0.0, 0.0655], ["N", 0.1667, 0.3333, 0.0655], ["N", 0.3333, 0.6667, 0.0655], ["N", 0.3333, 0.1667, 0.0655], ["N", 0.5, 0.5, 0.0655], ["N", 0.6667, 0.8333, 0.0655], ["N", 0.5, 0.0, 0.0655], ["N", 0.6667, 0.3333, 0.0655], ["N", 0.8333, 0.6667, 0.0655], ["N", 0.8333, 0.1667, 0.0655], ["Ga", 0.0, 0.5, 0.1051], ["Ga", 0.1667, 0.8333, 0.1051], ["Ga", 0.0, 0.0, 0.1051], ["Ga", 0.1667, 0.3333, 0.1051], ["Ga", 0.3333, 0.6667, 0.1051], ["Ga", 0.3333, 0.1667, 0.1051], ["Ga", 0.5, 0.5, 0.1051], ["Ga", 0.6667, 0.8333, 0.1051], ["Ga", 0.5, 0.0, 0.1051], ["Ga", 0.6667, 0.3333, 0.1051], ["Ga", 0.8333, 0.6667, 0.1051], ["Ga", 0.8333, 0.1667, 0.1051], ["N", 0.1667, 0.6667, 0.118], ["N", 0.3333, 1.0, 0.118], ["N", 0.1667, 0.1667, 0.118], ["N", 0.3333, 0.5, 0.118], ["N", 0.5, 0.8333, 0.118], ["N", 0.5, 0.3333, 0.118], ["N", 0.6667, 0.6667, 0.118], ["N", 0.8333, 1.0, 0.118], ["N", 0.6667, 0.1667, 0.118], ["N", 0.8333, 0.5, 0.118], ["N", 0.0, 0.8333, 0.118], ["N", 1.0, 0.3333, 0.118], ["Ga", 0.1667, 0.6667, 0.1576], ["Ga", 0.3333, 1.0, 0.1576], ["Ga", 0.1667, 0.1667, 0.1576], ["Ga", 0.3333, 0.5, 0.1576], ["Ga", 0.5, 0.8333, 0.1576], ["Ga", 0.5, 0.3333, 0.1576], ["Ga", 0.6667, 0.6667, 0.1576], ["Ga", 0.8333, 1.0, 0.1576], ["Ga", 0.6667, 0.1667, 0.1576], ["Ga", 0.8333, 0.5, 0.1576], ["Ga", 0.0, 0.8333, 0.1576], ["Ga", 1.0, 0.3333, 0.1576], ["N", 0.0, 0.5, 0.1706], ["N", 0.1667, 0.8333, 0.1706], ["N", 0.0, 0.0, 0.1706], ["N", 0.1667, 0.3333, 0.1706], ["N", 0.3333, 0.6667, 0.1706], ["N", 0.3333, 0.1667, 0.1706], ["N", 0.5, 0.5, 0.1706], ["N", 0.6667, 0.8333, 0.1706], ["N", 0.5, 0.0, 0.1706], ["N", 0.6667, 0.3333, 0.1706], ["N", 0.8333, 0.6667, 0.1706], ["N", 0.8333, 0.1667, 0.1706], ["Ga", 0.0, 0.5, 0.2101], ["Ga", 0.1667, 0.8333, 0.2101], ["Ga", 0.0, 0.0, 0.2101], ["Ga", 0.1667, 0.3333, 0.2101], ["Ga", 0.3333, 0.6667, 0.2101], ["Ga", 0.3333, 0.1667, 0.2101], ["Ga", 0.5, 0.5, 0.2101], ["Ga", 0.6667, 0.8333, 0.2101], ["Ga", 0.5, 0.0, 0.2101], ["Ga", 0.6667, 0.3333, 0.2101], ["Ga", 0.8333, 0.6667, 0.2101], ["Ga", 0.8333, 0.1667, 0.2101], ["N", 0.1667, 0.6667, 0.2231], ["N", 0.3333, 1.0, 0.2231], ["N", 0.1667, 0.1667, 0.2231], ["N", 0.3333, 0.5, 0.2231], ["N", 0.5, 0.8333, 0.2231], ["N", 0.5, 0.3333, 0.2231], ["N", 0.6667, 0.6667, 0.2231], ["N", 0.8333, 1.0, 0.2231], ["N", 0.6667, 0.1667, 0.2231], ["N", 0.8333, 0.5, 0.2231], ["N", 0.0, 0.8333, 0.2231], ["N", 1.0, 0.3333, 0.2231], ["H", 0.3333, 1.0, 0.2437], ["H", 0.1667, 0.1667, 0.2437], ["H", 0.3333, 0.5, 0.2437], ["H", 0.5, 0.8333, 0.2437], ["H", 0.6667, 0.6667, 0.2437], ["H", 0.6667, 0.1667, 0.2437], ["H", 0.8333, 0.5, 0.2437], ["H", 0.0, 0.8333, 0.2437], ["H", 1.0, 0.3333, 0.2437], ["La", 0.4339, 0.472, 0.7447], ["O", 0.9903, 0.476, 0.6059], ["O", 0.1052, 0.968, 0.6719], ["O", 0.4991, 0.0536, 0.6649], ["O", 0.2206, 0.603, 0.8005], ["La", 0.982, 0.2581, 0.6276], ["La", 0.026, 0.6162, 0.8176], ["O", 0.1665, 0.8355, 0.9605], ["O", 0.4588, 0.5681, 0.7929], ["O", 0.1259, 0.8966, 0.7292], ["O", 0.6511, 0.4991, 0.8589], ["O", 0.0337, 0.6428, 0.7675], ["La", 0.6036, 0.4887, 0.8116], ["O", 0.9015, 0.1765, 0.9144], ["O", 0.5897, 0.0897, 0.7259], ["Sc", 0.2609, 0.58, 0.8848], ["La", 0.5913, 0.9011, 0.7419], ["O", 0.8431, 0.6576, 0.9628], ["O", 0.1166, 0.1242, 0.8093], ["O", 0.7961, 0.7125, 0.7085], ["O", 0.288, 0.7727, 0.9097], ["O", 0.649, 0.5903, 0.6616], ["Sc", 0.1527, 0.6591, 0.9393], ["Sc", 0.3282, 0.6647, 0.7004], ["O", 0.6875, 0.6979, 0.8968], ["La", 0.8662, 0.6973, 0.7557], ["O", 0.8344, 0.6766, 0.8028], ["Sc", 0.0129, 0.5205, 0.6859], ["O", 0.9451, 0.7291, 0.8555], ["O", 0.5944, 0.2585, 0.82], ["O", 0.0969, 0.4848, 0.9146], ["La", 0.5144, 0.7337, 0.9371], ["La", 0.3394, 0.1103, 0.8157], ["La", 0.0041, 0.8329, 0.6341], ["O", 0.1704, 0.0062, 0.9123], ["La", 0.3863, 0.356, 0.9415], ["O", 0.3058, 0.6669, 0.9627], ["La", 0.7445, 0.1639, 0.8122], ["O", 0.3683, 0.3231, 0.8366], ["N", 0.4995, 0.6754, 0.7217], ["La", 0.0317, 0.4351, 0.7537], ["N", 0.4974, 0.6653, 0.5929], ["La", 0.6422, 0.2988, 0.7452], ["O", 0.9873, 0.4954, 0.9616], ["O", 0.3862, 0.5372, 0.9104], ["La", 0.1611, 0.8332, 0.8763], ["O", 0.9714, 0.6921, 0.9146], ["O", 0.535, 0.0005, 0.9625], ["La", 0.4674, 0.5233, 0.6354], ["La", 0.9459, 0.353, 0.8758], ["La", 0.4573, 0.7507, 0.8142], ["N", 0.4238, 0.6574, 0.6617], ["La", 0.2053, 0.3896, 0.8176], ["O", 0.3418, 0.0655, 0.8636], ["La", 0.2297, 0.6452, 0.6345], ["O", 0.5102, 0.5515, 0.965], ["O", 0.6377, 0.3395, 0.6043], ["N", 0.8398, 0.4247, 0.7126], ["O", 0.1978, 0.7223, 0.6754], ["O", 0.8515, 0.2138, 0.9666], ["La", 0.9604, 0.9528, 0.7077], ["O", 0.1681, 0.374, 0.8682], ["La", 0.7421, 0.9606, 0.8759], ["Sc", 0.8189, 0.4919, 0.941], ["La", 0.7184, 0.1505, 0.688], ["O", 0.3309, 0.1471, 0.9636], ["La", 0.2936, 0.9517, 0.6931], ["O", 0.7784, 0.4256, 0.9002], ["Sc", 0.7327, 0.5211, 0.6916], ["O", 0.638, 0.4922, 0.7651], ["O", 0.2049, 0.3783, 0.6053], ["O", 0.9349, 0.9503, 0.7601], ["Sc", 0.8251, 0.4698, 0.6267], ["O", 0.4376, 0.3271, 0.8973], ["N", 0.7485, 0.9497, 0.6956], ["O", 0.7278, 0.1617, 0.8612], ["O", 0.5528, 0.3976, 0.7124], ["O", 0.3064, 0.1172, 0.7689], ["N", 0.7496, 0.891, 0.9596], ["Sc", 0.8122, 0.62, 0.8842], ["O", 0.1339, 0.6182, 0.861], ["Sc", 0.125, 0.12, 0.7694], ["O", 0.0018, 0.0056, 0.6073], ["Sc", 0.7318, 0.0537, 0.9426], ["O", 0.6023, 0.9471, 0.9117], ["La", 0.9674, 0.8661, 0.9393], ["O", 0.8133, 0.2823, 0.7712], ["O", 0.3554, 0.8264, 0.7251], ["La", 0.3702, 0.0052, 0.9344], ["O", 0.8381, 0.6465, 0.6054], ["O", 0.1498, 0.5074, 0.7137], ["O", 0.717, 0.921, 0.8278], ["O", 0.1725, 0.3181, 0.7639], ["O", 0.9636, 0.3563, 0.8262], ["La", 0.5773, 0.2626, 0.8699], ["La", 0.9282, 0.898, 0.823], ["O", 0.4905, 0.9303, 0.7847], ["Sc", 0.0161, 0.3276, 0.9425], ["O", 0.1673, 0.3178, 0.9624], ["La", 0.2012, 0.18, 0.8766], ["O", 0.6538, 0.3505, 0.9606], ["O", 0.0847, 0.4405, 0.6572], ["O", 0.7779, 0.1122, 0.6021], ["O", 0.1679, 0.867, 0.8139], ["N", 0.7796, 0.2781, 0.6456], ["O", 0.9715, 0.0104, 0.8658], ["La", 0.5929, 0.1248, 0.6236], ["O", 0.4309, 0.6393, 0.858], ["La", 0.2499, 0.8601, 0.7642], ["Sc", 0.5068, 0.5347, 0.8794], ["Sc", 0.6272, 0.7335, 0.6877], ["O", 0.1873, 0.8253, 0.6082], ["O", 0.9069, 0.5885, 0.6598]]}, "definitions": "The barrier for holes is the channel's valence edge less the insulator's, and that for electrons is the insulator's conduction edge less the channel's. By our own rule, the glass's valence edge passes over one filled level for every 20 anions, which in oxides usually puts it 0.2 to 0.7 eV under the highest, and with nitrogen can put it further. Its conduction edge passes over up to as many empty levels that are spread over fewer than ten atoms.", "run_times": ["r²SCAN and HSE06 on the channel's crystal (4 atoms): 11 s on 16 vCPUs (Intel Xeon).", "melt, quench and vibrations of the glass with PET-MAD, 6 runs (97 atoms): 1,941 to 2,314 s each on 4 vCPUs (AMD EPYC).", "r²SCAN relaxation of the glass in the DFT code, 6 runs (97 atoms): 365 to 1,195 s each on 16 vCPUs (Intel Xeon).", "levels of the glass in the DFT code, once with HSE06 and twice with dielectric-dependent PBE0, 6 runs (97 atoms): 465 to 896 s each on 16 vCPUs (Intel Xeon).", "melt and quench of the insulator on the channel with PET-MAD, 10 runs (281 atoms): 488 to 1,452 s each on 16 vCPUs (AMD EPYC, Intel Xeon).", "r²SCAN relaxation of the stack in the DFT code, 10 runs (371 atoms): 765 to 2,161 s each on 16 vCPUs (Intel Xeon)."]}